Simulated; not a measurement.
{"step": "SiClN(CH3)2* → N(CH3)2* + SiCl*", "face": "TiSi(210)", "about": "Part of a network of reactions for the thermal atomic layer deposition of TiSi on itself. The slab was cut from the crystal at rev-vdW-DF2's lattice (a = 6.520, b = 3.632, c = 4.994 Å), and is 8.2 Å thick, with its lowest 56% of atoms held and Si outermost. In rev-vdW-DF2 it had the lowest surface energy of 38 endings of 9 low-index faces that aren't polar, each in its smallest cell, at chemical potentials midway between those of the film's equilibria with its two neighbouring solids. In rev-vdW-DF2's tests of this slab with Cl, CO and an adatom, a finer k-mesh than the energies' moved an energy of adsorption by up to 0.005 eV (0.3%), a wider cell (where the site was the same) by 0.006 eV (0.4%), and more held layers by 0.03 eV (1.6%), where the percentages are of those energies' mean size.", "method": "Plane-wave PAW DFT in our DFT code. rev-vdW-DF2 made the structures and vibrations, from starts that learned potentials proposed, and r²SCAN+rVV10, optB88-vdW and RPBE are single points on those structures. optB88-vdW is close kin to rev-vdW-DF2, so their agreement shows little, and RPBE has no dispersion, so it binds large fragments too weakly. A star marks what is adsorbed. Each fragment is alone in its cell on a clean face, where a film that grows is crowded and rough. Energies are electronic, with no zero-point energy unless they say so. The slab is Ti32Si32, with its lowest 36 atoms held, in a cell of 0.97 nm² by 25 Å, with a dipole correction. Its k-mesh is 2×2 shifted for structures and 3×3 shifted for energies, which are extrapolated from a Gaussian smearing of 0.2 eV. Each energy had a search for lower electronic states. rev-vdW-DF2's also tested for a magnet, and the other methods have spin only where it found one. Wavenumbers are with the slab held still, so by the reduced mass the stretch of a bond to one of its atoms is too low, by up to about half where that atom is much the lighter. Reactants and products are each at their lowest found, and apart, from runs that aren't among those timed here. Atoms count as bonded within 1.22 times the sum of their covalent radii plus 0.1 Å, and hollows of different stacking aren't told apart.", "search": "The learned potential PET-MAD began 18 scans and 40 guesses with the bonds half made, and refined the lowest, which it also tried at 24 other places. Another learned potential climbed from 32 copies of the lowest tops. DFT tried 4 of the lowest paths, and a lower one may exist. Moves between sites and conformers are taken to be faster than the step. One calculator jumped between all these structures, which is the likely cause of any warning on its trajectory's energy.", "known_errors": ["Against 15 barriers of small molecules on Ru, Rh, Ir and NiAl, derived from measurements (three are those of functionals that match molecular beams, one of them RPBE), the mean absolute error was 0.41 eV (46% of the mean size) in rev-vdW-DF2, 0.50 (55%) in r²SCAN+rVV10, 0.35 (39%) in optB88-vdW and 0.16 (18%) in RPBE. On average rev-vdW-DF2 put the 7 from the gas 0.56 eV (77%) too low, the 5 splittings on the surface 0.29 eV (31%) too low and the 3 recombinations 0.28 eV (22%) too high. In rev-vdW-DF2, 29 differences between them of over 0.2 eV (0.87 on average) were 58% off, and 86% had the right sign. So rev-vdW-DF2 missed our pass mark (0.2 eV and 25%, with differences under 50% off and 85% right in sign). RPBE met it. Trends between faces are barely tested. No measured case had a halogen, a precursor or a large ligand, or was on Mo or a silicide.", "A random 162 steps were searched again on PET-MAD alone, about three times as hard and from another seed. In rev-vdW-DF2 its top was over 0.1 eV lower (about 14% of a typical barrier) in 24, and that much higher in 11. Only 10 of the lower ones were converged saddles that lead to the products, and those were at most 0.5 eV lower.", "As a test of the program alone, VASP made r²SCAN+rVV10 single points on the same structures for 1099 steps of smaller fragments without spin. Its barriers differed from our DFT code's by a mean 0.004 eV (0.6% of their mean size), and by at most 0.03."], "outcome": "The top is a saddle that was converged on DFT's forces, with a negative curvature along its mode. DFT relaxations from its two sides gave the structures before and after it. Those could stop at 0.05 eV/Å, so either may be a shelf and no true minimum.", "top_above_the_reactants_eV": {"rev-vdW-DF2": 1.05, "r²SCAN+rVV10": 1.18, "optB88-vdW": 1.04, "RPBE": 0.93, "range": "0.25 eV, 24% of their mean size (0.14 eV without RPBE)"}, "reaction_energy_eV": {"rev-vdW-DF2": 0.52, "r²SCAN+rVV10": 0.7, "optB88-vdW": 0.54, "RPBE": 0.68, "range": "0.18 eV, 30% of their mean size (0.18 eV without RPBE)", "signs": "agree"}, "rates": {"about": "By transition-state theory, at kT/h over the highest in free energy of the top and the two sides, with no tunnelling, diffusion or count of equivalent paths. Where two fragments meet, a constant is per site, and is to be multiplied by both coverages. The adsorbate's atoms vibrate harmonically on a rigid slab, with imaginary modes and those under 50 cm⁻¹ raised to that, which understates the entropy of what is loosely bound.", "°C": [200, 300, 400], "forward": {"rev-vdW-DF2_zero_point_change_to_the_top_eV": -0.07, "rev-vdW-DF2_prefactor_over_the_top_at_300_°C_per_s": "4.6e+13", "log10_rate_constant_per_s": {"rev-vdW-DF2": [3.2, 5.1, 6.4], "r²SCAN+rVV10": [1.7, 3.9, 5.4], "optB88-vdW": [3.3, 5.2, 6.5], "RPBE": [4.5, 6.2, 7.3], "range": [2.8, 2.3, 1.9], "range_without_RPBE": [1.6, 1.3, 1.1]}}, "backward": {"rev-vdW-DF2_zero_point_change_to_the_top_eV": -0.03, "rev-vdW-DF2_prefactor_over_the_top_at_300_°C_per_s": "4.2e+13", "log10_rate_constant_per_s": {"rev-vdW-DF2": [8.3, 9.3, 10.0], "r²SCAN+rVV10": [8.8, 9.6, 10.3], "optB88-vdW": [8.6, 9.5, 10.2], "RPBE": [11.3, 11.8, 12.1], "range": [3.0, 2.5, 2.1], "range_without_RPBE": [0.5, 0.3, 0.3]}}}, "in_rev-vdW-DF2": {"apart": {"SiClN(CH3)2*": "N to 1 Ti; Si to 1 Si and 2 Ti", "N(CH3)2*": "N to 1 Si and 1 Ti", "SiCl*": "Si to 1 Si and 2 Ti; Cl to 1 Ti"}, "along_the_path": {"before": {"eV_against_the_top_on_the_structures_mesh": -1.04, "parting_N5–Si10_Å": 1.84, "bonded": "N to 1 Ti; Si to 1 Si and 2 Ti"}, "top": {"eV_against_the_top_on_the_structures_mesh": 0.0, "parting_N5–Si10_Å": 3.44, "bonded": "N to 1 Ti; Si to 2 Si and 1 Ti"}, "after": {"eV_against_the_top_on_the_structures_mesh": 0.0, "parting_N5–Si10_Å": 3.63, "bonded": "N to 1 Ti; Si to 2 Si and 2 Ti"}}, "at_the_top": {"bonds_to_the_slab_Å": {"N5–Ti(s)": [1.93], "Si10–Ti(s)": [2.39], "Si10–Si(s)": [2.42, 2.64]}, "own_bonds_Å": {"C1–N5": 1.45, "N5–C6": 1.46, "Si10–Cl11": 2.08}, "bader_charge_e": -0.67, "bader_charges_e": {"C1": 0.33, "N5": -1.09, "C6": 0.32, "Si10": 0.48, "Cl11": -0.73}, "work_function_eV": {"clean": 4.59, "with_it": 4.31}, "d_band_centre_of_the_bonded_atoms_when_clean_eV": 1.05, "largest_move_of_a_slab_atom_Å": 0.37, "wavenumbers_cm-1": "8 58 59 66 75 128 160 169 189 197 201 265 337 502 546 927 1025 1042 1095 1119 1214 1376 1399 1410 1420 1426 1440 2860 2865 2904 2908 2998 3003", "structure_Å": "C1 0.00 0.00 2.70; H2 0.50 0.63 3.46; H3 0.77 -0.49 2.09; H4 -0.56 -0.79 3.24; N5 -0.89 0.80 1.88; C6 -1.92 1.43 2.70; H7 -2.60 2.05 2.09; H8 -1.46 2.08 3.47; H9 -2.53 0.66 3.22; Si10 0.73 3.79 1.31; Cl11 1.57 4.10 3.18; Ti(s) -0.94 0.91 -0.05; Si(s) 2.36 4.01 -0.75; Ti(s) -0.30 4.10 -0.83; Si(s) 1.52 1.88 0.04"}}, "doubts": ["Some of these results are doubtful; see the notes after them."], "notes_on_the_results": {"doubts": ["On a rigid slab the saddle has no imaginary mode, so its lowest one is left out of the rates."]}, "run_times": ["a search for a fragment's poses with the learned potential PET-MAD (75 atoms): 509 s on 16 vCPUs (Intel Xeon).", "a search for a step's saddles with the learned potential PET-MAD (75 atoms): 580 s on 16 vCPUs (AMD EPYC).", "rev-vdW-DF2 search for a saddle and its ends in our DFT code, with the learned potential PET-MAD choosing the steps, 2 runs (75 atoms): 368 to 591 s each on 16 vCPUs (AMD EPYC, Intel Xeon).", "rev-vdW-DF2 relaxation of a slab in our DFT code (64 atoms): 52 s on 16 vCPUs (Intel Xeon).", "rev-vdW-DF2 single point on a slab in our DFT code, with a search for lower electronic states, 3 runs (64 to 75 atoms): 60 to 514 s each on 16 vCPUs (AMD EPYC, Intel Xeon).", "r²SCAN+rVV10 single point on a slab in our DFT code, with a search for lower electronic states, 2 runs (64 to 75 atoms): 198 to 346 s each on 16 vCPUs (Intel Xeon).", "optB88-vdW single point on a slab in our DFT code, with a search for lower electronic states, 2 runs (64 to 75 atoms): 53 to 72 s each on 16 vCPUs (Intel Xeon).", "RPBE single point on a slab in our DFT code, with a search for lower electronic states, 2 runs (64 to 75 atoms): 32 to 61 s each on 16 vCPUs (Intel Xeon).", "searches for saddles and their ends with a learned potential, and not DFT (75 atoms): 26 s on one shared H100.", "rev-vdW-DF2 force constants of an adsorbate by finite differences in our DFT code, 2 runs (75 atoms): 382 to 409 s each on 16 vCPUs (AMD EPYC, Intel Xeon)."]}